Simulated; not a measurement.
{"formula": "CsNpSbO6", "space_group": "Imma", "property": "Bader charges", "method": {"name": "r²SCAN+U (U = 1 eV on Np), with Bader's analysis of the density", "program": "our DFT code", "known_error": "In our tests on over 100 crystals, our DFT code's and VASP's mean charges of an element differed by 0.01 e in the median, and by about 0.3 e at most, in perchlorates, where our DFT code's match a calculation with all the electrons."}, "notes": ["Sites are numbered by element in the order of the structure's list, and are given only where an element's atoms differ by 0.05 e or more.", "A Bader charge is not an oxidation state: in a salt it's usually smaller, and in an alloy it also counts how the atoms share the space.", "Our own script averages the atoms' charges, and gives any maximum of the density on a bond between two like atoms of a non-metal or metalloid to those atoms.", "The values leave out spin–orbit coupling.", "The remaining notes are on the crystal's structure and ground state.", "The ground state's moments on neptunium are the spins alone, without the orbital moments that spin–orbit coupling brings. The real moments on neptunium, and their order, may be quite different, or they may vanish.", "With spin–orbit coupling a gap in r²SCAN+U is usually too narrow, so it needn't be nearer the real one than the gap without.", "r²SCAN+U can choose the wrong magnetic order, or give one to a crystal that really has none."], "structure": {"cell": {"a": 7.309, "b": 7.828, "c": 10.725}, "sites": [["Cs", "4e", 0, 0.25, 0.6145], ["Np", "4a", 0, 0, 0], ["Sb", "4c", 0.25, 0.25, 0.25], ["O", "4e", 0, 0.25, 0.3158], ["O", "4e", 0, 0.25, 0.9304], ["O", "16j", 0.1962, 0.0683, 0.1253]], "relaxed_in": "r²SCAN+U (U = 1 eV on Np)", "starting_structure": "a calculated one from the Alexandria database"}, "values": {"mean_charges_e": {"Cs": 0.92, "Np": 2.9, "Sb": 3.12, "O": -1.16}, "charges_of_unlike_sites_e": {"O1": -1.28, "O2": -1.07, "O3": -1.15}, "mean_basin_volumes_Å3": {"Cs": 38.3, "Np": 13.9, "Sb": 8.9, "O": 15.4}}, "ground_state": {"method": "r²SCAN+U", "program": "our DFT code", "energy_above_hull_meV_per_atom": 0, "magnetic_order": "antiferromagnetic"}, "run_times": {"this_property": ["Our DFT code, r²SCAN+U single point with Bader charges (18 atoms, 5×5×5 k-mesh, spin-polarised): 66 s on 16 vCPUs (Intel Xeon)."]}}